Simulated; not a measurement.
{"formula": "Ga2O3", "space_group": "R-3c", "property": "vacancy", "of": {"defect": "O vacancy", "charge": 0}, "method": {"name": "r²SCAN supercell, relaxed in a fixed cell", "program": "dft", "known_error": "In 25 pure metals the vacancy's energy was 0.3 eV from the measured one on average and up to 1.1 eV off, and O's in twelve oxides 0.8 eV and up to 1.9; no alloy or metallic compound was checked, and of magnetic compounds only two oxides, whose O vacancies were 0.3 and 0.9 eV too high."}, "notes": ["It is in a supercell of 80 atoms that repeats every 10.0 Å.", "In the compound the chemical potential of O is at most its element's, and wherever it is lower, the vacancy costs less by as much.", "Only the neutral defect was calculated, though in a crystal with a gap a charged one may cost less.", "The remaining notes are on the crystal's structure and ground state.", "The measured crystal that matches it was made under high pressure, and may be only metastable at normal pressure.", "A real form can lie above another if it is made at high pressure or temperature. DFT can also misrank two forms, as r²SCAN puts rutile above anatase, and hcp Co above bcc.", "The gap in r²SCAN is typically 20 to 30% too narrow, by our tests."], "caution": "The crystal's structure or ground state is in some doubt; see the notes after the results.", "values": {"formation_energy_with_its_atom_put_in_its_element_eV": 5.25, "the_same_with_no_atom_moved_eV": 5.64, "element_as": "O₂ molecules", "change_of_net_moment_muB": 0.0}, "structure": {"cell": {"a": 4.984, "c": 13.443}, "sites": [["Ga", "12c", 0, 0, 0.1446], ["O", "18e", 0.3036, 0, 0.25]], "relaxed_in": "r²SCAN", "starting_structure": "a measured one from the Crystallography Open Database"}, "ground_state": {"method": "r²SCAN", "program": "dft", "energy_above_hull_meV_per_atom": 18, "magnetic_order": "none"}, "notes_on_the_results": {"notes": ["Relaxing moves the nearest atoms: 4 Ga by between 0.30 Å inwards and 0.12 Å outwards. The only distance that shortens by 0.4 Å or more, to under 3.6 Å, is Ga–Ga, from 3.32 to 2.73 Å.", "The crystal's gap in r²SCAN is 3.55 eV, and the vacancy leaves 2.0 electrons in it, about 1.4 eV above the valence band.", "A learned potential (PET-OMat) gave DFT its first guess, and found no other low minimum by pushing the atoms around this vacancy. From the undistorted crystal, DFT reached the same energy.", "The remaining notes are on the crystal's structure and ground state.", "The crystal lies 18 meV per atom above another structure of this formula, a measured one (COD 2004987) in space group C2/m."]}, "run_times": {"this_property": ["The learned potential PET-OMat, relaxations of a supercell with a vacancy (79 atoms, 1 defect position): 49 s on 16 vCPUs (AMD EPYC).", "r²SCAN relaxation in a fixed cell, 3 runs (2×2×2 k-mesh): from 44 s (80 atoms, 4 steps) to 2.6 min (79 atoms, 7 steps) on 16 vCPUs, summing to 4.2 min.", "r²SCAN single point, 6 runs (79 atoms): from 12 s (2×2×2 k-mesh) to 97 s (2×2×2 k-mesh, spin-polarised) on 16 vCPUs (AMD EPYC), summing to 4.1 min.", "r²SCAN single point, 2 runs (10 atoms): 2 s (4×4×4 k-mesh) and 3 s (200 k-points) on 4 vCPUs (AMD EPYC).", "Together these used 2.4 vCPU-hours.", "Its runs, timed or not, include those on the perfect crystal, but not any shared ones behind its element's energy."]}}